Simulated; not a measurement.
{"formula": "C9H10N2", "space_group": "P2_1", "property": "effective masses", "method": {"name": "r²SCAN+rVV10 without spin–orbit coupling or phonons, as the bare bands' conductivity masses, averaged over each edge's carriers at 300 K", "program": "The DFT code and BoltzTraP2 26.3.1"}, "notes": ["A carrier's mass is the harmonic mean over directions.", "The distance to the next band is the least at one k-point, among the states within 0.1 eV of the edge.", "Values are capped at 50 mₑ. A heavier mass is only rough, and the interpolation's noise can make it far too light.", "Coordinates of k are in the reciprocal axes of the conventional cell.", "The remaining notes are on the crystal's structure and ground state.", "In a crystal of molecules, the gap in r²SCAN+rVV10 was typically 35 to 45% narrower than by G₀W₀ in our tests."], "caution": "Some of these results are doubtful; see the notes after them.", "values": {"electron_mass_mₑ": 1.5, "electron_masses_by_direction_mₑ": {"at 19° from the normal to the ab plane": 1.0, "along b": 1.7, "at 19° from a": 2.2}, "electron_density_of_states_mass_mₑ": 1.5, "effective_density_of_conduction_states_at_300_K_per_cm3": 4.5e+19, "conduction_bottom_at": "Γ", "distance_to_the_next_conduction_band_eV": 0.6, "hole_mass_mₑ": 3.8, "hole_masses_by_direction_mₑ": {"along c": 2.1, "along b": 3.3, "normal to the bc plane": "over 50"}, "hole_density_of_states_mass_mₑ": 4.8, "effective_density_of_valence_states_at_300_K_per_cm3": 2.7e+20, "valence_top_at": "zone-boundary point k = (0, 0, 0.5)", "distance_to_the_next_valence_band_eV": 0.13}, "structure": {"cell": {"a": 5.902, "b": 7.124, "c": 9.005, "beta": 100.77}, "sites": [["C", "2a", 0.0145, 0, 0.3453], ["C", "2a", 0.1185, 0.564, 0.1474], ["C", "2a", 0.2032, 0.1124, 0.3381], ["C", "2a", 0.2053, 0.4643, 0.7634], ["C", "2a", 0.2137, 0.5401, 0.9183], ["C", "2a", 0.2634, 0.9695, 0.5657], ["C", "2a", 0.3077, 0.6775, 0.1481], ["C", "2a", 0.3606, 0.0929, 0.478], ["C", "2a", 0.368, 0.6627, 1.0027], ["H", "2a", 0.0544, 0.3224, 0.4794], ["H", "2a", 0.0682, 0.8908, 0.025], ["H", "2a", 0.0183, 0.5368, 0.2337], ["H", "2a", 0.2248, 0.1979, 0.2428], ["H", "2a", 0.2354, 0.3121, 0.7692], ["H", "2a", 0.3511, 0.5234, 0.7197], ["H", "2a", 0.3265, 0.9163, 0.6781], ["H", "2a", 0.3892, 0.7631, 0.2415], ["H", "2a", 0.509, 0.7324, 0.964], ["H", "2a", 0.5253, 0.1617, 0.51], ["N", "2a", 0.0549, 0.9139, 0.4835], ["N", "2a", 0.0642, 0.4817, 0.0082]], "relaxed_in": "r²SCAN+rVV10", "starting_structure": "a measured one from the Crystallography Open Database"}, "ground_state": {"method": "r²SCAN+rVV10", "program": "dft", "energy_above_hull_meV_per_atom": 170, "magnetic_order": "none"}, "notes_on_the_results": {"notes": ["Holes, whose edge lies at the zone-boundary point k = (0, 0, 0.5): 2.13 mₑ along c, 3.31 along b and 56 normal to the bc plane, with a harmonic mean of 3.80. Their density-of-states mass, with all bands and valleys, is 4.85 mₑ. At the edge's own wavevector, the next band lies 0.24 eV lower. Among the states within 0.1 eV of the edge, that vertical distance falls to about 0.13 eV.", "The remaining notes are on the crystal's structure and ground state.", "Its volume ends 5% smaller than in the measured structure from which it began. The calculation leaves out thermal and zero-point expansion."], "on_the_method": {"known_error": "We have no test on crystals of molecules or on bands as narrow as its holes', whose masses depend strongly on the functional, and whose real carriers often hop as small polarons."}}, "run_times": {"this_property": ["r²SCAN+rVV10 single point with band energies, 5 runs (42 atoms, 24 k-points): from 21 s (bands at 50 k-points) to 99 s (bands at 320 k-points) on 16 vCPUs (Intel Xeon), summing to 4.1 min.", "BoltzTraP2, band interpolation and Boltzmann transport (42 atoms, 6 bands, 561 irreducible k-points): 5 s on 4 vCPUs (AMD EPYC).", "Together these used 66 vCPU-minutes."]}}